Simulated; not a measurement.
{"formula": "ZrGeTe4", "space_group": "Cmc2_1", "property": "self-trapping of a carrier as a small polaron", "of": {"carrier": "hole"}, "method": {"name": "r²SCAN+rVV10 supercell at one k-point, searched from several distortions in PBEsol, with the carrier's self-interaction avoided by taking its energy from an orbital of the distorted, neutral cell and its forces from a run with a twentieth of it", "program": "VASP 6.6.1, with our DFT code for the permittivities", "known_error": "In 34 cases in oxides and halides, of which only three were free holes, it agreed with measurement on whether a carrier traps itself."}, "notes": ["Only a few of the crystal's bonds and sites were distorted, so a trap elsewhere isn't ruled out.", "The values leave out spin–orbit coupling."], "caution": "The crystal's structure or ground state is in some doubt; see the notes after the results.", "values": {"trapping_energy_eV": 0.0}, "structure": {"cell": {"a": 4.007, "b": 16.194, "c": 11.078}, "sites": [["Zr", "4a", 0, 0.1529, 0], ["Ge", "4a", 0, 0.2716, 0.1911], ["Te", "4a", 0, 0.1208, 0.7264], ["Te", "4a", 0, 0.2217, 0.4233], ["Te", "4a", 0, 0.3994, 0.6859], ["Te", "4a", 0, 0.4815, 0.4698]], "relaxed_in": "r²SCAN+rVV10", "starting_structure": "a measured one from the Crystallography Open Database"}, "ground_state": {"method": "r²SCAN+rVV10", "program": "our DFT code", "energy_above_hull_meV_per_atom": 0, "magnetic_order": "none"}, "notes_on_the_results": {"notes": ["The supercell has 48 atoms, and its images lie 10.1 Å apart. In that cell, at one mean-value k-point, away from Γ, VASP relaxed six starting distortions with PBEsol, in which none bound the hole, and then the likeliest of them with r²SCAN+rVV10. In r²SCAN+rVV10, at that k-point, the undistorted cell's highest filled orbital is 79% on Te, 15% on Zr and 6% on Ge, counting only what lies within spheres about the atoms.", "No self-trapped hole was found. From the likeliest starting structure it spread too far to count as localised in both functionals, even when the forces that it exerts on the atoms were artificially increased. So the trapping energy is given as 0. A large polaron, wider than the cell, isn't ruled out.", "A starting distortion around a single atom was calculated for Te, and for no other element. A lower state may have been missed, since the starting structures covered not the site of Zr.", "The remaining notes are on the crystal's structure and ground state.", "In r²SCAN+rVV10, a gap as narrow as this crystal's is often half the real one, or less."]}, "run_times": {"this_property": ["Our DFT code, r²SCAN single point, 2 runs (12 atoms): 9 s (24 k-points) and 18 s (120 k-points) on 4 vCPUs (AMD EPYC).", "Our DFT code, r²SCAN single point with band energies (12 atoms, 81 k-points, bands at 100 k-points): 24 s on 16 vCPUs (AMD EPYC).", "Our DFT code, r²SCAN single point with band energies (12 atoms, 81 k-points, bands at 18 k-points): 30 s on 4 vCPUs (AMD EPYC).", "Our DFT code, r²SCAN DFPT Γ-point phonons, permittivity and Born charges with their ground state (12 atoms, 120 k-points, further k-points of its own for the field's response): 3.2 min on 16 vCPUs (AMD EPYC)."]}}